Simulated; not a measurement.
{"formula": "BaLaBi2S6", "space_group": "P2_1/c", "property": "relaxed structure and formation energy", "method": {"name": "r²SCAN+rVV10", "program": "dft", "known_error": "On compounds with a large volume per atom in our tests, it missed measured formation enthalpies by 0.06 eV per atom and volumes by 1.7% on average. Its competing phases and elements may have used any of our builds. Put on one zero, their energies agreed within 0.13 meV per atom in nine of ten, but about one magnetic run in fifty ended in another state."}, "notes": ["A learned potential took the relaxation's first steps, and DFT finished it. No distortion of lower symmetry was looked for, except any that an order of spins or orbitals brings, so the crystal may be unstable against one.", "The values with spin–orbit coupling rest on a further run, with no atom moved. All the others leave it out. In our tests on four compounds of Pb, formation energies lay 0.12 eV per atom below measured enthalpies on average without the coupling, and 0.03 below with it.", "The hull is built from a list of measured and predicted phases of these elements, in the same method. Most of those were relaxed by a learned potential and then loosely by DFT, which in a few left the potential's cell as it was.", "Without spin–orbit coupling, which lowers free atoms of Tl, Pb, Bi and Po, the cohesive energy is too high.", "A label such as Bi1 counts that element's sites, in the structure's order.", "The formation energy is relative to bcc Ba, double hcp La, rhombohedral Bi and orthorhombic S₈.", "Our list of phases has no other structure of this formula, so none was compared.", "Without spin–orbit coupling, the gap in r²SCAN+rVV10 of a compound of Pb, Bi or Po can be far wider than the real one, as it is in PbTe and Bi₂Te₃.", "With spin–orbit coupling a gap in r²SCAN+rVV10 is usually too narrow, so it needn't be nearer the real one than the gap without."], "caution": "Some of these results are doubtful; see the notes after them.", "values": {"formation_energy_eV_per_atom": -1.422, "energy_above_hull_meV_per_atom": 0, "cohesive_energy_eV_per_atom": 4.42, "band_gap_eV": 0.91, "gap_is_direct": false, "least_direct_gap_eV": 1.56, "density_g_per_cm3": 5.76, "volume_Å3_per_atom": 25.57, "magnetic_order": "none", "formation_energy_with_spin_orbit_eV_per_atom": -1.361, "band_gap_with_spin_orbit_eV": 0.61, "least_direct_gap_with_spin_orbit_eV": 1.22, "dimensions_of_bonding": 3, "is_polar": false, "nearest_neighbours_Å": {"S–S": 2.12, "Bi–S": 2.58, "La–S": 2.91, "Ba–S": 3.14}, "neighbours": {"Ba": "9 S at 3.14 to 3.58 Å", "La": "9 S at 2.91 to 3.21 Å", "Bi1": "6 S at 2.58 to 3.27 Å [BiS₆ octahedron, uneven bonds, angles 81 to 99°]", "Bi2": "6 S at 2.62 to 3.10 Å [BiS₆ octahedron, uneven bonds, angles 80 to 98°]", "S1": "2 Bi at 2.65 and 2.91 Å, 1 La at 3.04 Å and 2 Ba at 3.16 and 3.58 Å", "S2": "5 Bi at 2.77 to 3.27 Å and 1 Ba at 3.31 Å", "S3": "3 Bi (1 at 2.66, 1 at 2.84 and 1 at 3.03 Å), 1 La at 3.10 Å and 1 Ba at 3.34 Å", "S4 and S5": "1 Bi at 2.58 to 2.62 Å, 2 La at 2.92 to 3.21 Å and 2 Ba at 3.14 to 3.35 Å", "S6": "1 S at 2.12 Å, 3 La (1 at 2.91, 1 at 3.00 and 1 at 3.13 Å) and 1 Ba at 3.56 Å"}, "lowest_mixture_of_other_formulas": [{"formula": "BaBi2S4", "space_group": "P-6", "share_of_atoms": 0.7, "formation_energy_eV_per_atom": -1.084, "structure_is_from": "the Materials Project"}, {"formula": "LaS2", "space_group": "Pnma", "share_of_atoms": 0.3, "formation_energy_eV_per_atom": -2.184, "structure_is_from": "the Materials Project"}], "energy_above_that_mixture_meV_per_atom": -8}, "structure": {"cell": {"a": 4.195, "b": 14.813, "c": 16.474, "beta": 92.64}, "sites": [["Ba", "4e", 0.2454, 0.2116, 0.3301], ["La", "4e", 0.2045, 0.1265, 0.5938], ["Bi", "4e", 0.2387, 0.6265, 0.47], ["Bi", "4e", 0.2597, 0.5207, 0.7003], ["S", "4e", 0.1811, 0.5383, 0.2029], ["S", "4e", 0.205, 0.084, 0.9104], ["S", "4e", 0.2504, 0.1689, 0.1311], ["S", "4e", 0.266, 0.7086, 0.0201], ["S", "4e", 0.2759, 0.6731, 0.7812], ["S", "4e", 0.3411, 0.0123, 0.4495]], "relaxed_in": "r²SCAN+rVV10", "before_relaxation": {"source": "a calculated one from the Materials Project", "space_group": "P2_1/c", "cell": {"a": 4.232, "b": 14.959, "c": 16.622, "beta": 92.72}, "sites": [["Ba", "4e", 0.2439, 0.2113, 0.33], ["La", "4e", 0.2052, 0.1258, 0.5938], ["Bi", "4e", 0.2371, 0.6278, 0.4701], ["Bi", "4e", 0.258, 0.5214, 0.7003], ["S", "4e", 0.1814, 0.5367, 0.2023], ["S", "4e", 0.2053, 0.0836, 0.9108], ["S", "4e", 0.2525, 0.1694, 0.1308], ["S", "4e", 0.2648, 0.707, 0.0197], ["S", "4e", 0.2767, 0.673, 0.7822], ["S", "4e", 0.3422, 0.0119, 0.4498]]}}, "notes_on_the_results": {"notes": ["Its formula gives only the ratio of its atoms. Judged by their distances, some form S2 groups.", "Through its 9 S, Ba shares faces with 2 Ba, 2 La and 1 Bi, edges with 2 La and 4 Bi, and corners with 4 La and 5 Bi. Through its 9 S, La shares faces with 2 Ba and 2 La, edges with 2 Ba, 2 La and 4 Bi, and corners with 4 Ba and 1 Bi. Through its 6 S, Bi1 shares edges with 2 Ba, 2 La and 7 Bi, and corners with 3 Ba and 2 Bi (Bi–S–Bi 172°). Through its 6 S, Bi2 shares a face with 1 Ba, edges with 2 Ba, 2 La and 5 Bi, and corners with 2 Ba, 1 La and 2 Bi (Bi–S–Bi 172°).", "The relaxed crystal is itself among the listed phases, one from the Materials Project, and the Materials Project or the COD lists a sample in its space group.", "No moments survive from a start with parallel spins.", "The band gap is indirect, from the zone-boundary point k = (0.5, 0.5, 0) to the zone-boundary point k = (0, 0.5, 0.5). The least direct gap lies at a point near k = (0.01, 0.06, 0.38). Here k is in the reciprocal axes of the conventional cell.", "Its band edges weren't searched for again with spin–orbit coupling, so its gap with that may be too wide."]}, "run_times": {"relaxation_and_ground_state": ["The learned potential PET-MAD, first guess at the structure, which DFT may not use (40 atoms): 19 s on 4 vCPUs (AMD EPYC).", "r²SCAN+rVV10 single point, 4 runs (40 atoms): from 12 s (8 k-points, spin-polarised) to 25 s (40 k-points) on 16 vCPUs (AMD EPYC), summing to 77 s.", "r²SCAN+rVV10 relaxation (40 atoms, 24 k-points, 7 steps): 24 s on 16 vCPUs (AMD EPYC).", "r²SCAN+rVV10 single point with band energies, 3 runs (40 atoms, 28 k-points): from 30 s (bands at 20 k-points) to 69 s (bands at 79 k-points) on 16 vCPUs (AMD EPYC), summing to 2.3 min.", "r²SCAN+rVV10+SOC single point with band energies (40 atoms, 12 k-points, bands at 14 k-points): 74 s on 16 vCPUs (AMD EPYC).", "Together these used 85 vCPU-minutes."]}}